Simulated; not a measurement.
{"formula": "Ti4InC", "space_group": "Cmcm", "property": "plasma frequency and Fermi velocity", "method": {"name": "r²SCAN", "program": "The DFT code and BoltzTraP2 26.3.1", "known_error": "In our tests on 28 metals, its plasma frequencies missed the measured ones by 13% in the median and were mostly too high, most of all in the magnets Fe and FeSn, at 1.7 and 2.6 times the measured."}, "notes": ["BoltzTraP2 interpolated the bands from 781 irreducible k-points. The sums over the Fermi surface are at 300 K, without spin–orbit coupling. The plasma frequency is Drude's, unscreened. All electrons are taken to have one mean free path λ, which isn't calculated. Correlations that make electrons heavier are left out.", "These are the figures of the magnetic order that is given, and can change much with that order.", "The remaining notes are on the crystal's structure and ground state.", "r²SCAN can give a metal moments that are too large, or that the real one lacks, and can choose the wrong order."], "values": {"plasma_frequency_eV": 2.04, "rms_fermi_velocity_1e5_m_per_s": 1.96, "resistivity_times_mean_free_path_1e-16_ohm_m2": 24.6, "lowest_plasma_frequency_eV": 1.69, "highest_plasma_frequency_eV": 2.46, "resistivity_times_mean_free_path_along_best_axis_1e-16_ohm_m2": 17.1, "resistivity_times_mean_free_path_along_worst_axis_1e-16_ohm_m2": 35.1}, "structure": {"cell": {"a": 4.373, "b": 14.56, "c": 5.946}, "sites": [["Ti", "4a", 0, 0, 0], ["Ti", "4c", 0, 0.3947, 0.25], ["Ti", "8f", 0, 0.2006, 0.5029], ["In", "4c", 0, 0.6077, 0.25], ["C", "4c", 0, 0.9002, 0.25]], "relaxed_in": "r²SCAN", "starting_structure": "a calculated one from the Alexandria database"}, "ground_state": {"method": "r²SCAN", "program": "dft", "energy_above_hull_meV_per_atom": 77, "magnetic_order": "antiferromagnetic"}, "notes_on_the_results": {"notes": ["The plasma frequency is 2.46 eV along a, 1.89 along b and 1.69 along c, with a root mean square of 2.04. On their own k-mesh, these sums have 0.65 states per eV and atom at the Fermi level.", "The resistivity times λ is 17.1 × 10⁻¹⁶ Ω m² along a, 28.5 along b and 35.1 along c, with a harmonic mean of 24.6."]}, "run_times": {"this_property": ["r²SCAN single point with band energies, 5 runs (12 atoms, 480 k-points, spin-polarised): from 29 s (bands at 320 k-points) to 85 s (bands at 781 k-points) on 16 vCPUs, summing to 3.9 min.", "BoltzTraP2, band interpolation and Boltzmann transport, 3 runs (12 atoms, 14 bands): from 5 s (112 irreducible k-points) to 8 s (781 irreducible k-points) on 4 vCPUs (AMD EPYC), summing to 18 s.", "Together these used 63 vCPU-minutes."]}}